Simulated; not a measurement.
{"formula": "CaCrSi4O10", "space_group": "P4/ncc", "property": "refractive index and optical absorption", "method": {"name": "r²SCAN+U by independent particles, moved to HSE06's gap, without excitons, local fields, phonons or spin–orbit coupling", "program": "dft", "known_error": "We have no test on magnets, and in our tests on 54 other crystals with direct gaps over 1.2 eV, it missed the refractive index measured below the gap by 3% on average."}, "notes": ["In a magnet one shift for all transitions is crude, and those within an ion's own shell, which colour many such crystals, are missing.", "The onsets share the error of HSE06's gap. In our tests on 44 magnetic insulators of 3d metals, HSE06 missed the measured gap, mostly an edge of absorption, by 0.7 eV on average, and was usually too wide.", "The remaining notes are on the crystal's structure and ground state.", "In our tests on oxides, the gap in r²SCAN with a U missed measured ones by 0.5 eV on average, and was about as often too wide as too narrow.", "r²SCAN+U can choose the wrong magnetic order, or give one to a crystal that really has none."], "caution": "The crystal's structure or ground state is in some doubt; see the notes after the results.", "values": {"refractive_index_at_long_wavelengths": 1.61, "electronic_permittivity": 2.59, "refractive_index_at_589_nm": 1.63, "refractive_index_at_589_nm_by_polarisation": {"across c": 1.62, "along c": 1.63}, "birefringence_at_long_wavelengths": 0.004, "birefringence_at_589_nm": 0.006, "abbe_number": 60, "onset_of_direct_absorption_at_1_per_μm_eV": 5.01, "onset_above_band_gap_eV": 0.56, "onset_of_direct_absorption_at_10_per_μm_eV": 5.95, "direct_absorption_at_589_nm_per_μm": 0, "efficiency_of_an_ideal_solar_cell_0.5_μm_thick_by_direct_absorption_percent": 0.0}, "structure": {"origin_choice": 2, "cell": {"a": 7.389, "c": 15.155}, "sites": [["Ca", "4b", 0.75, 0.25, 0], ["Cr", "4c", 0.25, 0.25, 0.0795], ["Si", "16g", 0.0022, 0.0781, 0.3526], ["O", "8f", 0.5428, 0.4572, 0.25], ["O", "16g", 0.0004, 0.1457, 0.0815], ["O", "16g", 0.0004, 0.2043, 0.8729]], "relaxed_in": "r²SCAN+U (U = 1 eV on Cr)", "starting_structure": "a measured one from the Crystallography Open Database"}, "ground_state": {"method": "r²SCAN+U", "program": "dft", "energy_above_hull_meV_per_atom": 24, "magnetic_order": "antiferromagnetic", "kind_of_order_is_decided_in_this_method": false}, "notes_on_the_results": {"notes": ["Every transition is moved up by 1.13 eV, which makes the least direct gap 4.46 eV, as in HSE06. That is also its band gap, to within 0.02 eV.", "The transition across r²SCAN+U's least direct gap, at Γ, is forbidden or nearly so: its Kane energy 2|p|²/m is under 0.01 eV. The first transition at that point whose mean Kane energy is 1 eV or more lies 2.24 eV higher.", "Direct absorption that is under 1 per μm, but can still matter in a thick piece, begins at the least direct gap of 4.46 eV.", "Some polarisation reaches 1 per μm at 4.86 eV, and at 5.11 eV all of them do, a spread of 0.26 eV. By axis, it is first reached at 5.11 eV across c and 4.86 eV along c.", "Up to 11 eV, the mean ε₂, smoothed, has peaks of 0.13 at 5.2 eV, 0.57 at 6.0 eV, 0.52 at 6.8 eV and 1.6 at 9.1 eV.", "The remaining notes are on the crystal's structure and ground state.", "The lowest calculated mixture of competing phases rests on the fitted energy of Cr, with which that metal's compounds are usually off by 0.1 eV for each of its atoms, and seldom by over 0.3. Alloys and other metal-rich compounds of Cr are left out in r²SCAN+U, and one of them might lower the mixture.", "The magnetic order is undecided, since the lowest states are too close to rank with confidence.", "The gap depends on the order: in r²SCAN+U and on the same k-points, another state, with a net moment of 2.0 μB per formula unit, has a gap that is 0.14 eV narrower."]}, "run_times": {"this_property": ["HSE06 single point with band energies (64 atoms, 8 k-points, bands at 3 k-points, spin-polarised): 2.3 min on 32 vCPUs (AMD EPYC).", "r²SCAN+U single point with independent-particle optics, 2 runs (64 atoms, 75 k-points, spin-polarised): 2.8 min (1 k-point for the optics, 137 empty bands) and 53 min (221 empty bands) on 16 vCPUs (AMD EPYC).", "Together these used 16 vCPU-hours."]}}